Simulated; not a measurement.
{"formula": "WTeSe", "space_group": "P-3m1", "property": "orbital make-up of the electronic states", "method": {"name": "r²SCAN+rVV10, with Löwdin's projections of the states", "program": "our DFT code", "known_error": "In our tests on 61 crystals, our DFT code and VASP agreed within 0.05 eV on a centre and 1 point on a share nine times in ten, but another choice of orbitals often changes a share by 10 to 60% of itself, and typically moves a centre by 0.1 eV, or by 0.3 for an early metal's d and 0.7 for a metal's p."}, "notes": ["Our DFT code projects the states on free atoms' orbitals, made orthogonal by Löwdin's method, and our own script averages over energy, so counts and shares are approximate.", "A shell's centre is the mean energy of the middle 80% of its filled states, over all its element's atoms, and its marks are the means around their 10% and 90% points. Its count includes its share of the bonds, so a formally empty shell has one too.", "Energies are from the valence-band top, and states are counted down to −17 eV. A shell may have gaps between its marks, so its centre is a mean and needn't be a level. Weight in a distant band can pull a mark far out, and the centre too.", "The shares of the highest filled and the lowest empty state are means over any states that are degenerate with them. Those within 0.3 eV can differ, since a flatter band nearby can outweigh that state.", "The rest of the states lies in shells that aren't named, such as most elements' outer s, or in no orbital, as between the atoms. Most metals' empty p shells aren't projected on, so their neighbours' counts and shares take in part of that weight.", "These states are calculated without spin–orbit coupling, which would split Se 4p, Te 5p and W 5d.", "The remaining notes are on the crystal's structure and ground state.", "Without spin–orbit coupling, a narrow gap in r²SCAN+rVV10 of a compound of Sb, Te, Hg or Tl can be too wide as well as too narrow.", "With spin–orbit coupling a gap in r²SCAN+rVV10 is usually too narrow, so it needn't be nearer the real one than the gap without."], "structure": {"cell": {"a": 3.412, "c": 27.419}, "sites": [["W", "2d", "1/3", "2/3", 0.1181], ["W", "2d", "1/3", "2/3", 0.632], ["Te", "2d", "1/3", "2/3", 0.3005], ["Te", "2d", "1/3", "2/3", 0.4355], ["Se", "2d", "1/3", "2/3", 0.8225], ["Se", "2d", "1/3", "2/3", 0.9412]], "relaxed_in": "r²SCAN+rVV10", "starting_structure": "a calculated one from the Alexandria database"}, "values": {"filled_shells": {"W 5d": {"electrons_per_atom": 5.1, "centre_eV": -2.96, "lower_mark_eV": -7.4, "upper_mark_eV": -0.8}, "Te 5s": {"electrons_per_atom": 1.8, "centre_eV": -11.43, "lower_mark_eV": -13.0, "upper_mark_eV": -6.1}, "Te 5p": {"electrons_per_atom": 4.1, "centre_eV": -3.37, "lower_mark_eV": -6.1, "upper_mark_eV": -0.9}, "Se 4p": {"electrons_per_atom": 4.3, "centre_eV": -4.05, "lower_mark_eV": -6.3, "upper_mark_eV": -2.0}}, "shares_within_0.3_eV_of_the_valence_band_top_percent": {"W 5d": 63, "Te 5p": 28, "Se 4p": 2, "the rest": 7}, "shares_within_0.3_eV_of_the_conduction_band_bottom_percent": {"W 5d": 84, "Se 4p": 6, "the rest": 10}, "shares_of_the_highest_filled_state_percent": {"W 5d": 79, "Te 5p": 16, "the rest": 4}, "shares_of_the_lowest_empty_state_percent": {"W 5d": 84, "Se 4p": 5, "the rest": 11}}, "ground_state": {"method": "r²SCAN+rVV10", "program": "our DFT code", "energy_above_hull_meV_per_atom": 50, "magnetic_order": "none"}, "notes_on_the_results": {"notes": ["The remaining notes are on the crystal's structure and ground state.", "Another structure of this formula, one from Alexandria in space group C2/m, lies 34 meV per atom below the crystal."]}, "run_times": {"this_property": ["Our DFT code, r²SCAN+rVV10 single point with density of states (12 atoms, 300 k-points, 1,083-point k-mesh for the density of states): 38 s on 16 vCPUs (AMD EPYC)."]}}